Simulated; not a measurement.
{"formula": "Y4AuS3", "space_group": "Cmmm", "property": "optical response and colour of a metal", "method": {"name": "r²SCAN", "program": "dft", "known_error": "In our tests on 21 metals, its reflectance near 633 nm missed the measured one by 4 percentage points in the median, but by 19 to 28 in copper, TiN and AuAl₂, and in an earlier test by 38 in VN."}, "notes": ["The spectrum is that of independent particles, without local fields or spin–orbit coupling. The free electrons' damping isn't calculated, but taken as 0.1 eV. The transitions between bands are smeared by 0.1 eV, and their lifetimes, which would smooth peaks and dips, are left out.", "A reflectance is a flat surface's at normal incidence, and the colour is that of its mirror reflection in daylight. They and ε are means over polarisations. The film is free-standing and has that mean ε, and the sunlight is AM1.5G. The sphere is far smaller than the wavelength, and a value for a range is a mean over photon energy.", "The lowest plasmon is taken as the first energy at which ε₁ rises through zero with an ε₂ under 2, or under 5 if that zero is sharp. The strongest peak of energy loss can lie far higher. Over 8 eV ε₁ often grazes zero, so the plasmon can be many eV wide, and another zero could have counted. Its energy hasn't been tested against measurement."], "values": {"unscreened_plasma_energy_of_free_electrons_eV": 3.27, "least_unscreened_plasma_energy_over_polarisations_eV": 2.91, "polarisation_of_plasmon_and_onset": "along a", "lowest_plasmon_eV": 12.89, "interband_onset_eV": null, "reflectance_percent": {"450 nm": 37, "550 nm": 44, "633 nm": 47, "650 nm": 47}, "permittivity_at_633_nm": {"ε1": -1.3, "ε2": 11}, "interband_ε2": {"0.5 eV": 39, "0.75 eV": 30, "1 eV": 25, "1.25 eV": 17, "1.5 eV": 14, "2 eV": 10, "3 eV": 5.0, "5 eV": 4.9}, "plasmonic_quality_−ε1/ε2_at_633_nm": 0.12, "colour_CIELAB": {"L*": 72, "a*": 1, "b*": 8, "C*": 8}, "sunlight_absorbed_by_an_opaque_piece_percent": 49, "daylight_through_a_10_nm_film_percent": 44, "width_of_hyperbolic_range_eV": 0.0, "absorption_of_a_small_sphere_in_water_um2_per_um3": {"400 to 700 nm": 32, "700 to 1350 nm": 9.2}, "mean_interband_ε2_from_800_to_2500_nm": 24}, "structure": {"cell": {"a": 8.095, "b": 11.329, "c": 3.916}, "sites": [["Y", "4g", 0.2455, 0, 0], ["Y", "4j", 0, 0.2473, 0.5], ["Au", "2c", 0.5, 0, 0.5], ["S", "2d", 0, 0, 0.5], ["S", "4e", 0.25, 0.25, 0]], "relaxed_in": "r²SCAN", "starting_structure": "a calculated one from the Alexandria database"}, "ground_state": {"method": "r²SCAN", "program": "dft", "energy_above_hull_meV_per_atom": 35, "magnetic_order": "none"}, "notes_on_the_results": {"notes": ["The free electrons' plasma energy is 3.27 eV (3.6 along a, 2.9 along b and 3.2 along c). The plasmon is given for light polarised along a, where the crystal conducts best. That polarisation's ε₁ first rises through zero at 3.05 eV, but with an ε₂ of 4.1 that is too damped to count as a plasmon. With such a loss a zero counts only if its width is under a fifth of its energy, and this one's width is 1.91 eV. The lowest zero that is sharp, or has little loss, is the plasmon at 12.89 eV.", "For light polarised along a, the ε₂ of the transitions between bands is already over 1 at 0.3 eV, the lowest energy that is looked at, so no onset is given. A clear window, in which it stays under 1 just above the plasmon, is looked for only where the plasmon lies under 5 eV.", "At 633 nm, by axis, ε is −1.4 + 9.8i along a, 0.51 + 13i along b and −3.0 + 8.6i along c. Depending on the polarisation, it reflects 45% along a, 46% along b and 49% along c, a contrast of 3 points by the unrounded values.", "Between 0.5 and 5 eV, a small sphere of it in water absorbs with its most prominent peak at 3.09 eV, where its cross-section for each volume is 48 μm² per μm³ and ε is −1.0 + 5.1i for the polarisation that absorbs most. The sphere's plasmon needs ε₁ near −3.5 and a small ε₂.", "From 0.64 eV to 1.12 eV, ε₁ is negative for one polarisation and positive for another, and that is the widest of several such stretches. But to count as hyperbolic it has to be larger in size than ε₂ in both, and no such range is 0.05 eV wide. Within that stretch it comes nearest at 0.86 eV, where ε is −13 + 23i along a, 7.8 + 25i along b and −15 + 37i along c."]}, "run_times": {"this_property": ["r²SCAN single point with independent-particle optics (8 atoms, 336 k-points, 168-point k-mesh for the optics, 113 bands, k·p interpolation between the k-points): 34 s on 4 vCPUs (AMD EPYC)."]}}